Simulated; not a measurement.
{"series": "Adsorption of the hydrogen halides on bare Cu₂O(111)", "what_changes": "the halogen", "about": "These values are gathered from the members' own records, and the series may have further members that aren't given here. A pair of members is compared in the methods that have both. The methods disagree on it if two put it in opposite orders, each by more than any stated margin, and it's otherwise too close to tell if one is within that margin. Signs are counted likewise. A percentage is null where the mean size is within the margin. Agreement between methods doesn't show that they're right.", "quantities": [{"quantity": "adsorption energy, in eV", "methods_and_checks": ["Plane-wave PAW DFT, with one adsorbate in a periodic slab's cell. A learned potential proposed the poses, r²SCAN+rVV10 relaxed the best, and the other functionals took its lowest structure, which they relaxed again on metals and left as it was elsewhere, so another form may be lower in them. Each value is for the lowest structure found in which the adsorbate stays whole, counted from the clean slab and the free adsorbate, and is negative for binding. A member that reacted in every start, or in effect in its lowest structure, is missing. Reactions weren't searched for and no barrier was calculated, so a member with no remark on a lower product may be only metastable too. Members can also differ in their cell, as each one's coverage shows, and unlike surfaces in their slab's thickness and in how fully they're ended."], "members": [{"member": "HF", "note": "0.8 per nm²; F bonded to the surface's Cu at 2.01 Å, hydrogen-bonded; counted from a metastable form of the clean slab; its class is unchecked against measurements; its own record has a doubt. ", "r²SCAN+rVV10": -0.65, "rev-vdW-DF2": -0.56, "RPBE-D3": -0.42, "HSE06-D3": -0.59, "ωB97M-V": -0.66}, {"member": "HBr", "note": "0.8 per nm²; Br bonded to the surface's Cu at 2.32 Å; counted from a metastable form of the clean slab; its class is unchecked against measurements; its own record has a doubt. ", "r²SCAN+rVV10": -0.88, "rev-vdW-DF2": -0.74, "RPBE-D3": -0.71, "HSE06-D3": -0.76, "ωB97M-V": -0.5}], "agreement": {"margin": 0.05, "all methods": {"on_each_member's_sign": {"agree": 2, "disagree": 0}, "on_each_pair's_order": {"agree": 0, "disagree": 1}}, "rev-vdW-DF2 against r²SCAN+rVV10": {"on_each_member's_sign": {"agree": 2, "disagree": 0}, "on_each_pair's_order": {"agree": 1, "disagree": 0}, "mean_difference": 0.115, "mean_absolute_difference_as_percent_of_the_mean_size": 15.0, "mean_absolute_difference_in_changes_between_members_as_percent_of_their_mean_size": 21.7}, "RPBE-D3 against r²SCAN+rVV10": {"on_each_member's_sign": {"agree": 2, "disagree": 0}, "on_each_pair's_order": {"agree": 1, "disagree": 0}, "mean_difference": 0.2, "mean_absolute_difference_as_percent_of_the_mean_size": 26.1, "mean_absolute_difference_in_changes_between_members_as_percent_of_their_mean_size": 26.1}, "HSE06-D3 against r²SCAN+rVV10": {"on_each_member's_sign": {"agree": 2, "disagree": 0}, "on_each_pair's_order": {"agree": 1, "disagree": 0}, "mean_difference": 0.09, "mean_absolute_difference_as_percent_of_the_mean_size": 11.8, "mean_absolute_difference_in_changes_between_members_as_percent_of_their_mean_size": 26.1}, "ωB97M-V against r²SCAN+rVV10": {"on_each_member's_sign": {"agree": 2, "disagree": 0}, "on_each_pair's_order": {"agree": 0, "disagree": 1}, "mean_difference": 0.185, "mean_absolute_difference_as_percent_of_the_mean_size": 25.5, "mean_absolute_difference_in_changes_between_members_as_percent_of_their_mean_size": 169.6}}}]}